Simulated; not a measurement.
{"formula": "Fe6CoAl", "space_group": "Cmmm", "property": "orbital make-up of the electronic states", "method": {"name": "r²SCAN, with Löwdin's projections of the states", "program": "our DFT code", "known_error": "In our tests on 61 crystals, our DFT code and VASP agreed within 0.05 eV on a centre and 1 point on a share nine times in ten, but another choice of orbitals often changes a share by 10 to 60% of itself, and typically moves a centre by 0.1 eV, or by 0.3 for an early metal's d and 0.7 for a metal's p."}, "notes": ["Our DFT code projects the states on free atoms' orbitals, made orthogonal by Löwdin's method, and our own script averages over energy, so counts and shares are approximate.", "A shell's centre is the mean energy of the middle 80% of its filled states, over all its element's atoms, and its marks are the means around their 10% and 90% points. Its count includes its share of the bonds, so a formally empty shell has one too.", "Energies are from the Fermi level, and states are counted down to −12 eV, or −17 for Al 3p. A shell may have gaps between its marks, so its centre is a mean and needn't be a level. Weight in a distant band can pull a mark far out, and the centre too.", "Densities of states are of both spins, and are converged to about 5%, except beside narrow peaks and in dips. Those at the Fermi level are averaged over about 0.1 eV, so beside a steep edge they take in its tail.", "The rest of the states lies in shells that aren't named, such as most elements' outer s, or in no orbital, as between the atoms. Most metals' empty p shells aren't projected on, so their neighbours' counts and shares take in part of that weight.", "The remaining notes are on the crystal's structure and ground state.", "r²SCAN puts the magnetic metals Cr, Fe and Co too low in energy beside many of their compounds, so one that has been made can seem unstable, most of all where that element is among its competing phases.", "r²SCAN can give a metal moments that are too large, or that the real one lacks, and can choose the wrong order."], "structure": {"cell": {"a": 5.843, "b": 11.416, "c": 11.4}, "sites": [["Fe", "2a", 0, 0, 0], ["Fe", "2b", 0.5, 0, 0], ["Fe", "2c", 0.5, 0, 0.5], ["Fe", "2d", 0, 0, 0.5], ["Fe", "8n", 0, 0.2554, 0.2518], ["Fe", "16r", 0.2393, 0.122, 0.3715], ["Fe", "16r", 0.2431, 0.1279, 0.1218], ["Co", "4i", 0, 0.252, 0], ["Co", "4k", 0, 0, 0.2462], ["Al", "4j", 0, 0.2576, 0.5], ["Al", "4l", 0, 0.5, 0.2441]], "relaxed_in": "r²SCAN", "starting_structure": "a calculated one from the Alexandria database"}, "values": {"filled_shells": {"Fe 3d": {"electrons_per_atom": 6.8, "centre_eV": -2.69, "lower_mark_eV": -4.8, "upper_mark_eV": -1.0}, "Co 3d": {"electrons_per_atom": 7.7, "centre_eV": -2.86, "lower_mark_eV": -4.8, "upper_mark_eV": -1.4}, "Al 3p": {"electrons_per_atom": 2.8, "centre_eV": -3.93, "lower_mark_eV": -6.9, "upper_mark_eV": -1.1}}, "states_at_the_fermi_level_per_eV_per_atom": 0.4, "mean_states_per_eV_per_atom_in_ranges_from_the_fermi_level": {"−1.5 to 0 eV": 0.9, "−0.3 to 0 eV": 0.36, "0 to 0.3 eV": 0.51, "0 to 1.5 eV": 0.7}, "shares_at_the_fermi_level_percent": {"Fe 3d": 69, "Al 3p": 7, "Co 3d": 4, "the rest": 20}, "states_at_the_fermi_level_per_eV_per_atom_of_its_element": {"Fe 3d": 0.37, "Co 3d": 0.12, "Al 3p": 0.23}}, "ground_state": {"method": "r²SCAN", "program": "our DFT code", "energy_above_hull_meV_per_atom": 26, "magnetic_order": "ferromagnetic"}, "notes_on_the_results": {"notes": ["Within 1.5 eV of the Fermi level the density of states, per eV and atom and averaged over about 0.1 eV, is highest (1.45) at the lower end of that range. Within 1.5 eV of the Fermi level it is lowest (0.36) at −0.20 eV."]}, "run_times": {"this_property": ["Our DFT code, r²SCAN single point with density of states (32 atoms, 147 k-points, 1,014-point k-mesh for the density of states, spin-polarised): 11 min on 16 vCPUs (Intel Xeon)."]}}